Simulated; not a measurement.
{"formula": "RbAlO2", "space_group": "Fd-3m", "property": "elastic stiffness", "method": {"name": "r²SCAN, from the stresses under strains of about 1% with the atoms relaxed, at 0 K", "program": "dft", "known_error": "In our tests of r²SCAN on semiconductors and insulators without moments, the bulk modulus was typically 6% from the measured one (167 crystals), and the shear modulus 4%, mostly too high (57)."}, "notes": ["The constants are the independent ones, in Voigt's notation.", "The first three moduli are a polycrystal's, as Hill's means of Reuss's and Voigt's bounds, and they give the sound speeds and the Debye temperature. The hydrostatic bulk modulus is a single crystal's, in the limit of zero pressure. The minimum conductivity is Cahill's estimate of what vibrations alone would carry in the same solid fully disordered, at high temperature, and isn't the crystal's.", "An elastically stable crystal can still have unstable vibrations.", "The remaining notes are on the crystal's structure and ground state.", "A real form can lie above another if it is made at high pressure or temperature. DFT can also misrank two forms, as r²SCAN puts rutile above anatase, and hcp Co above bcc.", "The gap in r²SCAN is typically 20 to 30% too narrow, by our tests."], "caution": "Some of these results are doubtful; see the notes after them.", "values": {"bulk_modulus_GPa": 101, "shear_modulus_GPa": 46.8, "young_modulus_GPa": 122, "poisson_ratio": 0.3, "elastically_stable": true, "elastic_constants_GPa": {"C11": 128, "C12": 87.2, "C44": 81.1}, "density_g_per_cm3": 3.71, "hydrostatic_bulk_modulus_GPa": 101, "bulk_modulus_bounds_GPa": [101, 101], "shear_modulus_bounds_GPa": [36.9, 56.8], "universal_anisotropy_index": 2.7, "bulk_over_shear_modulus": 2.15, "young_moduli_along_x_y_z_GPa": [57.2, 57.2, 57.2], "linear_compressibilities_along_x_y_z_per_TPa": [3.31, 3.31, 3.31], "longitudinal_sound_speed_km_per_s": 6.63, "transverse_sound_speed_km_per_s": 3.55, "mean_sound_speed_km_per_s": 3.97, "debye_temperature_K": 467, "minimum_lattice_thermal_conductivity_W_per_m_K": 1.2}, "structure": {"origin_choice": 2, "cell": {"a": 8.024}, "sites": [["Rb", "8a", 0.125, 0.125, 0.125], ["Al", "8b", 0.375, 0.375, 0.375], ["O", "16d", 0.5, 0.5, 0.5]], "relaxed_in": "r²SCAN", "starting_structure": "a calculated one from the Materials Project"}, "ground_state": {"method": "r²SCAN", "program": "dft", "energy_above_hull_meV_per_atom": 22, "magnetic_order": "none"}, "notes_on_the_results": {"notes": ["The crystal is so anisotropic that its polycrystal's shear modulus, and what follows from that, is only a rough guide.", "The remaining notes are on the crystal's structure and ground state.", "The crystal lies 22 meV per atom above another structure of this formula, one from OQMD in space group Pbca."]}, "run_times": {"this_property": ["r²SCAN relaxation in a fixed cell for the elastic constants, 2 runs (8 atoms, 5×5×5 k-mesh, 4 steps): 14 s each on 4 vCPUs (Intel Xeon)."]}}